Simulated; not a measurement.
{"formula": "LuMn2Si2", "space_group": "I4/mmm", "property": "plasma frequency and Fermi velocity", "method": {"name": "r²SCAN", "program": "The DFT code and BoltzTraP2 26.3.1", "known_error": "In our tests on 28 metals, its plasma frequencies missed the measured ones by 13% in the median and were mostly too high, most of all in the magnets Fe and FeSn, at 1.7 and 2.6 times the measured."}, "notes": ["BoltzTraP2 interpolated the bands from 140 irreducible k-points. The sums over the Fermi surface are at 300 K, without spin–orbit coupling. The plasma frequency is Drude's, unscreened. All electrons are taken to have one mean free path λ, which isn't calculated. Correlations that make electrons heavier are left out.", "These are the figures of the magnetic order that is given, and can change much with that order.", "The remaining notes are on the crystal's structure and ground state.", "r²SCAN can give a metal moments that are too large, or that the real one lacks, and can choose the wrong order."], "structure": {"cell": {"a": 3.822, "c": 10.395}, "sites": [["Lu", "2a", 0, 0, 0], ["Mn", "4d", 0, 0.5, 0.25], ["Si", "4e", 0, 0, 0.3848]], "relaxed_in": "r²SCAN", "starting_structure": "a calculated one from the Materials Project"}, "values": {"plasma_frequency_eV": 3.45, "rms_fermi_velocity_1e5_m_per_s": 4.35, "resistivity_times_mean_free_path_1e-16_ohm_m2": 18.3, "lowest_plasma_frequency_eV": 3.32, "highest_plasma_frequency_eV": 3.71, "resistivity_times_mean_free_path_along_best_axis_1e-16_ohm_m2": 16.8, "resistivity_times_mean_free_path_along_worst_axis_1e-16_ohm_m2": 19.1}, "ground_state": {"method": "r²SCAN", "program": "dft", "energy_above_hull_meV_per_atom": 0, "magnetic_order": "antiferromagnetic"}, "notes_on_the_results": {"notes": ["The plasma frequency is 3.32 eV in the ab plane and 3.71 along c, with a root mean square of 3.45. On their own k-mesh, these sums have 0.37 states per eV and atom at the Fermi level.", "The resistivity times λ is 19.1 × 10⁻¹⁶ Ω m² in the ab plane and 16.8 along c, with a harmonic mean of 18.3."]}, "run_times": {"this_property": ["r²SCAN single point with band energies, 3 runs (10 atoms, 588 k-points, spin-polarised): from 17 s (bands at 60 k-points) to 33 s (bands at 320 k-points) on 16 vCPUs (Intel Xeon), summing to 69 s.", "BoltzTraP2, band interpolation and Boltzmann transport, 2 runs (10 atoms, 10 bands): 4 s (140 irreducible k-points) and 5 s (60 irreducible k-points) on 4 vCPUs (AMD EPYC).", "Together these used 19 vCPU-minutes."]}}